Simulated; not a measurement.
{"formula": "Mg2P2Se6", "space_group": "R-3", "property": "point defect", "of": {"defect": "Se vacancy"}, "method": {"name": "r²SCAN+rVV10 supercell at one k-point, searched from several starting structures in PBEsol, corrected for its size, and set against HSE06's band edges", "program": "VASP 6.6.1, with our DFT code for the band edges and the permittivity, and pydefect 0.10.1 for the correction", "known_error": "Seven anion vacancies' levels were 0.6 eV from measured ones on average; formation energies were 0.5 eV off for Schottky and Frenkel pairs, nearly all in halides, and a like calculation of neutral oxygen vacancies was 0.8 eV off."}, "notes": ["Charges from +2 to −4 were calculated, in a supercell of 50 atoms whose images lie 10.0 Å apart. There, at one mean-value k-point, away from Γ, VASP relaxed 13 defect structures with PBEsol, and then, with r²SCAN+rVV10, the best at each charge that the defect held. A relaxation stops, often at its first step in the second functional, once it is predicted to gain under 4 meV more in the first or 8 meV in the second, and that gain is counted. One that runs out of steps may have up to 50 meV left. The size correction (after Kumagai and Oba) uses a static permittivity of 5.0 to 10.5 by axis.", "The remaining notes are on the crystal's structure and ground state.", "The gap in r²SCAN+rVV10 is typically 20 to 30% too narrow, by our tests."], "caution": "Some of these results are doubtful; see the notes after them.", "values": {"host_band_gap_eV": 3.01, "stable_charges": [0], "further_charges_may_be_stable": true, "transition_levels": [], "formation_energy_with_fermi_level_at_valence_band_top_eV": {"0": 1.01}, "formation_energy_with_fermi_level_in_mid_gap_eV": 1.01, "growth_for_these_energies": {"favours_the_defect": "most", "chemical_potentials_from_elements_at_0_K_eV": {"Se": -0.35}, "in_equilibrium_with": ["elemental P", "solid MgSe from the Materials Project"]}, "opposite_growth": {"chemical_potentials_from_elements_at_0_K_eV": {"Se": 0.0}, "in_equilibrium_with": ["elemental Se"], "adds_to_formation_energy_eV": 0.35}}, "structure": {"cell": {"a": 6.394, "c": 20.234}, "sites": [["Mg", "6c", 0, 0, 0.1678], ["P", "6c", 0, 0, 0.4451], ["Se", "18f", 0.0016, 0.3384, 0.2514]], "relaxed_in": "r²SCAN+rVV10", "starting_structure": "a measured one from the Crystallography Open Database"}, "ground_state": {"method": "r²SCAN+rVV10", "program": "our DFT code", "energy_above_hull_meV_per_atom": 0, "magnetic_order": "none"}, "notes_on_the_results": {"notes": ["Aligned by the mean electrostatic potential, HSE06's valence-band top lies 0.33 eV below r²SCAN+rVV10's, and its conduction-band bottom 0.24 eV above r²SCAN+rVV10's, whose gap is 2.44 eV with the supercell's settings. Unless it is said below, a deep level stays put while those edges move, so its depth changes by that edge's shift.", "At a charge of 0, its nearest P (at first 2.19 Å away) moves about 0.25 Å inwards. At a charge of +2, its nearest P (at first 2.19 Å away) moves about 0.5 Å outwards. At a charge of −2, its nearest P (at first 2.19 Å away) moves about 0.15 Å inwards.", "At a charge of −4 it or the atoms near it can rearrange, but the best such structure that was found misses being stable by 0.13 eV where it comes nearest: its nearest P (at first 2.19 Å away) moves about 0.15 Å inwards.", "The following capture's numbers are only for information, and aren't settled, since the energy of one of its two charges isn't. At a charge of −2 the defect can capture a hole from the valence-band top, which frees 2.47 eV. The atoms then move, by 4.7 amu^½ Å in mass-weighted distance, and give 0.60 eV to phonons, so the emission peaks at 1.87 eV. Of that relaxation, 0.06 eV is the correction for the cell's size, mostly for the ions' polarisation beyond it. The motion and its forces are only those within the cell. By the forces that set off that motion, the phonons' mean energy is 23 meV, and so the Huang–Rhys factor is 26. That makes the band 0.28 eV wide at half its height in the cold, and 0.43 eV at 300 K. The two states' parabolas cross 1.5 eV up, which is the classical barrier to capture without light. Any error in HSE06's gap passes into these energies. This capture is at the level (−1/−2), 2.47 eV above the valence-band top and 0.53 eV below the conduction-band bottom. That isn't among the levels above, since the state at a charge of −1 misses being stable by 0.03 eV where it comes nearest. In that state, with one unpaired electron and 85% of the atoms' spin on three Se and one P, its nearest P (at first 2.19 Å away) moves about 0.2 Å inwards.", "At a charge of −2, but for the move of the conduction-band bottom to HSE06's, electrons are bound hardly more deeply than in the perfect crystal, if at all, and may lie on the host. So that charge isn't counted. The charge +1 misses being stable by 0.16 eV. But its hole is taken to move with the valence-band top from r²SCAN to HSE06, which adds 0.33 eV, while those at +2 aren't, in much the same structure. So it may be stable, and its energy and levels aren't settled. Whether a charge more positive than 0 is stable isn't known, since that turns on an energy that this method can't give. Whether a charge more negative than 0 is stable isn't known, since that turns on an energy that this method can't give.", "These numbers aren't settled, and are only for information. With the Fermi level at the valence-band top, the formation energy came out at 0.83 eV at a charge of +2, 1.08 eV at +1, 3.55 eV at −1, 6.03 eV at −2, 9.06 eV at −3 and 12.17 eV at −4. Counted from the valence-band top, the runs put the level (+2/0) at 0.09 eV and the level (0/−2) at 2.51 eV.", "HSE06 often makes so wide a gap too narrow, by a few tenths of an eV or, in the widest, by over 2 eV, so levels may lie further from one edge or both than is given, and one just inside the true gap may be missed. The edges' error also passes into the formation energies of charged states, and of those with a shallow or localised carrier."]}, "run_times": {"this_property": ["Our DFT code, r²SCAN single point, 2 runs (10 atoms): 6 s (50 k-points) and 24 s (196 k-points) on 4 vCPUs (Intel Xeon).", "Our DFT code, r²SCAN single point with band energies, 4 runs (10 atoms): from 7 s (50 k-points, bands at 45 k-points) to 22 s (50 k-points, bands at 65 k-points) on 4 vCPUs, summing to 48 s.", "Our DFT code, HSE06 single point with band energies (10 atoms, 50 k-points, bands at 4 k-points): 74 s on 16 vCPUs (AMD EPYC).", "Our DFT code, r²SCAN DFPT Γ-point phonons, permittivity and Born charges with their ground state (10 atoms, 81 k-points, further k-points of its own for the field's response): 52 s on 16 vCPUs (AMD EPYC).", "pydefect, finite-size charge corrections, 20 runs: 2 to 3 s each on 4 vCPUs (AMD EPYC), summing to 44 s.", "Its runs, timed or not, include those on the perfect crystal, and any on an element, but not those behind its hull of competing phases."]}}